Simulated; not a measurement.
{"material": "amorphous BaO on InP", "family": "amorphous insulators on silicon, germanium and other cubic channels", "design": {"channel": "InP", "host": "Ba", "guest": null, "share": 0.1, "nitrogen": 0}, "what": "band alignment of amorphous BaO and InP(001), as the mean of 10 stacks", "method": "A stack is periodic, with two abrupt interfaces on InP(001), and has no native oxide, interlayer or hydrogen. No fixed charge is added. Both of the channel's faces end in In. The insulator has just enough extra anions to take the electrons of the faces' cut bonds. The insulator was melted and quenched between the faces by the learned potential PET-MAD, with every mass set to 25 u, under restraints that keep the channel whole, its back bonds free of anions, the anions apart and the film unpolarised. Then r²SCAN relaxed it for up to about eight steps at one k-point, with the channel's inner planes held, and lined up the two sides by the potentials at their atoms. The insulator's edges are medians over 4 cells of the glass alone, which PET-MAD quenched and r²SCAN relaxed. They are from PBE0 with 1/ε∞ of exact exchange, in one snapshot of PET-MAD's zero-point and 300 K vibrations. The channel's edges are HSE06's at r²SCAN's lattice, with the valence edge raised as spin–orbit coupling raises r²SCAN's. The code is our DFT code, but for the channel's lattice and spin–orbit shift and the glass's ε∞, which are VASP's. VASP is version 6.6.1, in our patched build r9 for the channel, and our patched build r10 for the permittivity. Stacks and cells of the glass are tested by their structures, with limits of our own, and those that fail are left out of the means. A stack fails if no chain of bonds leads through its insulator, if it holds a molecule of N₂, or if it partly crystallised. A cell of the glass fails for either of the last two reasons, and also counts as partly crystallised if neighbouring cations' bond-order vectors q₆ overlap by over 0.5 on average. One with a bond between two anions is also run in r²SCAN on 2×2×2 k-points, and fails unless it has a gap of at least 0.5 eV there. Any that fail several tests are counted under only one. The method's own check against measurements was made without these tests. PET-MAD gives forces in two ways, as the gradient of its energy and by a quicker direct prediction, which needn't agree with it. The glass alone was quenched with the gradient. The stacks, and the glasses in the method's own check against measurements, were quenched with the direct forces. On average, the middles of the stacks' films are 86% as dense as the glass. The optical permittivity is from r²SCAN in VASP.", "check_against_measurements": {"summary": "This method failed its check, against internal photoemission from one group on 12 channels and photoemission from seven groups on silicon. Between channels, a change in the insulator's conduction edge over the channel's valence edge was 0.68 eV off (root mean square), where 0.5 was allowed and predicting no change gives 0.70. A change of insulator was 0.69 eV off for electrons, against 0.64, and 0.87 for holes, against 0.92. Without silica, both were about twice as far off as predicting no change. Against internal photoemission, the conduction edges of insulators other than silica lay 0.5 eV too low on silicon, on average, and 0.5 eV too high on germanium. Barriers for holes were 0.7 eV too high on average, and Al₂O₃'s and HfO₂'s on silicon 0.9 to 2.3 eV too high. Nine of the alloy channels weren't compared, SiGe among them. The channel's gap, which the barrier for electrons subtracts, is unchecked, as are the density, the permittivity and the bonds.", "properties": {}}, "caveats": ["The potential feels no long-range field, and it sets where the ions near the interface end up, and so the interface's dipole. Melting eight pairs again in r²SCAN moved their mean barriers by up to 0.7 eV, and the standard errors leave that out.", "A stack has a gap if r²SCAN gives it over 0.3 eV at its one k-point. The others are averaged in, and the mean is unsound if they are the majority.", "By our own rule, a cell is partly crystallised if its cations' strongest Bragg peak is over half a perfect crystal's. Glassy ones have 0.15 to 0.4 of it, and some lie between.", "The hybrid's gaps of these glasses can miss those of real films by about 2 eV either way. Silica's is 9.9 eV against a measured 8.9 (Afanas'ev and Stesmans, 2000)."], "percent_of_stacks_with_a_gap": 100.0, "channel_gap_ev": 1.329, "values": {"electron_barrier_ev": 1.844, "hole_barrier_ev": 0.798, "insulator_gap_ev": 3.97, "density_g_cm3": 5.281, "optical_permittivity": 3.736}, "standard_errors_of_sampling": {"electron_barrier_ev": 0.176, "hole_barrier_ev": 0.079, "insulator_gap_ev": 0.14, "density_g_cm3": 0.078, "optical_permittivity": 0.028}, "standard_deviation_between_stacks_ev": 0.237, "with_the_glass_edges_from": {"r2scan": {"electron_barrier_ev": 1.324, "hole_barrier_ev": -0.236}, "hse06": {"electron_barrier_ev": 1.5, "hole_barrier_ev": 0.44}, "dielectric_dependent_pbe0_at_rest": {"electron_barrier_ev": 1.872, "hole_barrier_ev": 0.942}}, "tests_of_the_structures": {"stacks": {"calculated": 10, "passed": 10}, "cells_of_the_glass": {"calculated": 6, "passed": 4, "partly_crystallised": 2}}, "definitions": "The barrier for holes is the channel's valence edge less the insulator's, and that for electrons is the insulator's conduction edge less the channel's. By our own rule, the glass's valence edge passes over one filled level for every 20 anions, which in oxides usually puts it 0.2 to 0.7 eV under the highest, and with nitrogen can put it further. Its conduction edge passes over up to as many empty levels that are spread over fewer than ten atoms.", "run_times": ["r²SCAN and HSE06 on the channel's crystal in our DFT code (8 atoms): 28 s on 16 vCPUs (AMD EPYC).", "melt and quench of the insulator on the channel with PET-MAD, 10 runs (222 atoms): 488 to 3,494 s each on 16 vCPUs (AMD EPYC, Intel Xeon).", "r²SCAN relaxation of the stack in our DFT code, 10 runs (222 atoms): 439 to 850 s each on 16 vCPUs (AMD EPYC, Intel Xeon).", "melt, quench and vibrations of the glass with PET-MAD, on its energy's gradient, 6 runs (88 atoms): 2,094 to 2,319 s each on 4 vCPUs (AMD EPYC).", "r²SCAN relaxation of the glass in our DFT code, 6 runs (88 atoms): 248 to 737 s each on 16 vCPUs (AMD EPYC).", "levels of the glass in our DFT code, once with HSE06 and twice with dielectric-dependent PBE0, 6 runs (88 atoms): 301 to 802 s each on 16 vCPUs (AMD EPYC, Intel Xeon)."]}